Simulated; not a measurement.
{"formula": "SrZnOSe", "space_group": "Pnma", "property": "Bader charges", "method": {"name": "r²SCAN, with Bader's analysis of the density", "program": "our DFT code", "known_error": "In our tests on over 100 crystals, our DFT code's and VASP's mean charges of an element differed by 0.01 e in the median, and by about 0.3 e at most, in perchlorates, where our DFT code's match a calculation with all the electrons."}, "notes": ["A Bader charge is not an oxidation state: in a salt it's usually smaller, and in an alloy it also counts how the atoms share the space.", "Our own script averages the atoms' charges, and gives any maximum of the density on a bond between two like atoms of a non-metal or metalloid to those atoms.", "The remaining notes are on the crystal's structure and ground state.", "The gap in r²SCAN is typically 20 to 30% too narrow, by our tests."], "caution": "The crystal's structure or ground state is in some doubt; see the notes after the results.", "values": {"mean_charges_e": {"Sr": 1.56, "Zn": 1.05, "O": -1.37, "Se": -1.24}, "mean_basin_volumes_Å3": {"Sr": 18.7, "Zn": 13.2, "O": 16.3, "Se": 35.9}}, "structure": {"cell": {"a": 6.13, "b": 4.053, "c": 13.537}, "sites": [["Sr", "4c", 0.2424, 0.25, 0.1017], ["Zn", "4c", 0.161, 0.25, 0.8108], ["O", "4c", 0.3392, 0.25, 0.6934], ["Se", "4c", 0.2423, 0.25, 0.413]], "relaxed_in": "r²SCAN", "starting_structure": "a calculated one from the Open Quantum Materials Database"}, "ground_state": {"method": "r²SCAN", "program": "our DFT code", "energy_above_hull_meV_per_atom": 21, "magnetic_order": "none"}, "notes_on_the_results": {"notes": ["The remaining notes are on the crystal's structure and ground state.", "Another structure of this formula, one from OQMD in space group P6_3mc, lies 21 meV per atom below the crystal."]}, "run_times": {"this_property": ["Our DFT code, r²SCAN single point with Bader charges (16 atoms, 112 k-points): 32 s on 4 vCPUs (AMD EPYC)."]}}